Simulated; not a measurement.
{"formula": "InCrBr6", "space_group": "C2", "property": "effective masses", "method": {"name": "r²SCAN+U+rVV10 without spin–orbit coupling or phonons, as the bare bands' conductivity masses, averaged over each edge's carriers at 300 K", "program": "The DFT code and BoltzTraP2 26.3.1"}, "notes": ["The layers lie in the ab plane.", "A carrier's mass is the harmonic mean over directions.", "The distance to the next band is the least at one k-point, among the states within 0.1 eV of the edge.", "The masses are averaged over magnetic domains.", "Spin–orbit coupling on its heavy atoms can change the masses markedly.", "The moments are held in their order, which a real crystal may have lost at 300 K. Another order, even of nearly the same energy, can halve or double a heavy mass.", "These masses can depend strongly on the U, and with the same U two codes differed by a quarter in one of our tests. Real carriers in such a crystal may hop as small polarons, which are left out.", "The remaining notes are on the crystal's structure and ground state.", "In our tests on five chlorides and bromides, the gap in r²SCAN with a U was up to 1.5 eV too narrow.", "r²SCAN+U+rVV10 can choose the wrong magnetic order, or give one to a crystal that really has none."], "caution": "Some of these results are doubtful; see the notes after them.", "structure": {"cell": {"a": 6.56, "b": 11.345, "c": 6.57, "beta": 108.96}, "sites": [["In", "2a", 0, 0, 0], ["Cr", "2a", 0, 0.6669, 0], ["Br", "4c", 0.2268, 0.8242, 0.2419], ["Br", "4c", 0.2345, 0.664, 0.7632], ["Br", "4c", 0.2379, 0.5129, 0.2396]], "relaxed_in": "r²SCAN+U+rVV10 (U = 1 eV on Cr)", "starting_structure": "a calculated one from the Open Quantum Materials Database"}, "values": {"electron_mass_mₑ": 10, "electron_masses_by_direction_mₑ": {"at 10° from the normal to the ab plane": 6.8, "along b": 7.9, "at 10° from a": 42}, "electron_mass_within_layers_mₑ": 13, "electron_density_of_states_mass_mₑ": 11, "effective_density_of_conduction_states_at_300_K_per_cm3": 9.1e+20, "distance_to_the_next_conduction_band_of_its_spin_eV": 0.01, "hole_mass_mₑ": 2.6, "hole_masses_by_direction_mₑ": {"at 3° from [101]": 1.4, "along b": 3.4, "at 3° from [10−1]": 8.7}, "hole_mass_within_layers_mₑ": 3.4, "hole_density_of_states_mass_mₑ": 3.0, "effective_density_of_valence_states_at_300_K_per_cm3": 1.3e+20, "distance_to_the_next_valence_band_of_its_spin_eV": 0.06}, "ground_state": {"method": "r²SCAN+U+rVV10", "program": "dft", "energy_above_hull_meV_per_atom": 7, "magnetic_order": "antiferromagnetic"}, "notes_on_the_results": {"notes": ["The magnetic cell is twice as large as the crystal's primitive cell. That folds the bands, so the next band can be the same one, brought from another wavevector."], "on_the_method": {"known_error": "We have no test on magnets or on bands as narrow as its electrons', whose masses depend strongly on the functional and the U, and whose real carriers often hop as small polarons."}}, "run_times": {"this_property": ["r²SCAN+U+rVV10 single point with band energies, 5 runs (16 atoms, 96 k-points, spin-polarised): from 93 s to 3.5 min (both of those: bands at 320 k-points) on 16 vCPUs, summing to 12 min.", "BoltzTraP2, band interpolation and Boltzmann transport (16 atoms, 20 bands, 598 irreducible k-points): 10 s on 4 vCPUs (Intel Xeon).", "Together these used 3.3 vCPU-hours."]}}